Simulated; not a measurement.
{"formula": "Na3Np2TcN6", "space_group": "C2/m", "property": "magnetic ground state among collinear orders", "method": {"name": "r²SCAN", "program": "dft", "known_error": "On compounds of Ce, Yb and the actinides in our tests, it told rightly whether a magnet has a net moment or is an antiferromagnet in 29 of 41, and gave moments to 30 of 43 that have no magnetic order."}, "notes": ["The moments are spins alone, and a site's is that within a sphere whose radius is about 0.4 of its atom's shortest bond.", "A label such as N1 counts that element's sites, in the structure's order.", "The values with spin–orbit coupling rest on a further run, with no atom moved and the spins started along c. All the others leave it out. A small change in an actinide's spin doesn't show that the coupling matters little.", "A partly filled 5f shell has several states in r²SCAN, and a calculation can end in one that is up to 0.1 eV per atom above the lowest, with another gap and another ranking of the magnetic orders.", "The moments on neptunium are the spins alone, without the orbital moment, which opposes the spin and is usually as large or larger. The real moments on neptunium, and their order, may be quite different, or they may vanish.", "The fillings of the 5f orbitals in these states weren't compared, so some of the difference between them may not be a coupling of the spins.", "r²SCAN puts the filled 5f levels of neptunium too high and the empty ones too low, so the real gap may be much wider than r²SCAN's.", "With spin–orbit coupling a gap in r²SCAN is usually too narrow, so it needn't be nearer the real one than the gap without."], "caution": "Some of these results are doubtful; see the notes after them.", "structure": {"cell": {"a": 5.666, "b": 10.048, "c": 5.889, "beta": 107.25}, "sites": [["Na", "2a", 0, 0, 0], ["Na", "4g", 0, 0.3425, 0], ["Np", "4h", 0, 0.1642, 0.5], ["Tc", "2d", 0, 0.5, 0.5], ["N", "4i", 0.2387, 0, 0.6933], ["N", "8j", 0.2344, 0.3388, 0.6888]], "relaxed_in": "r²SCAN", "starting_structure": "a calculated one from the Alexandria database"}, "values": {"magnetic_order": "antiferromagnetic", "kind_of_order_is_decided_in_this_method": true, "net_moment_μB_per_formula_unit": 0.0, "site_moments_μB": {"Np": [1.62, -1.62], "Tc": [1.4, -1.4], "N1": [0.05, -0.05]}, "with_spin_orbit": {"sizes_of_spin_moments_μB": {"Np": 1.44, "Tc": 1.37}}, "without_it_on_the_same_k_points": {"sizes_of_spin_moments_μB": {"Np": 1.62, "Tc": 1.4}}, "list_of_orders": [{"order": "the ground state's order (spins opposed in none of the Np–Tc pairs at 3.27 Å, 2/3 of the Np–Np pairs at 3.32 Å and all at 5.88 Å)", "energy_meV_per_magnetic_atom": -16.5}, {"order": "spins opposed in none of the Np–Tc pairs at 3.27 Å, 2/3 of the Np–Np pairs at 3.32 Å and none at 5.88 Å", "energy_meV_per_magnetic_atom": -15.4}, {"order": "spins opposed in none of the Np–Tc pairs at 3.27 Å, none of the Np–Np pairs at 3.32 Å and all at 5.88 Å", "energy_meV_per_magnetic_atom": -0.9}, {"order": "parallel spins", "energy_meV_per_magnetic_atom": 0}, {"order": "spins opposed in all of the Np–Tc pairs at 3.27 Å, none of the Np–Np pairs at 3.32 Å and all at 5.88 Å (1.3 μB on Np)", "energy_meV_per_magnetic_atom": 95}, {"order": "Np opposed to Tc (spins opposed in all of the Np–Tc pairs at 3.27 Å, none of the Np–Np pairs at 3.32 Å and none at 5.88 Å) (1.3 μB on Np)", "energy_meV_per_magnetic_atom": 96}]}, "ground_state": {"method": "r²SCAN", "program": "dft", "energy_above_hull_meV_per_atom": 72}, "notes_on_the_results": {"notes": ["By their coarse meshes of k-points, the list's energies can be several meV off.", "Spins are parallel out to 3.30 Å, and opposed in all of the Np–Np pairs at 3.32 Å and in all of the Np–Tc pairs at 3.37 Å.", "This is the lowest state found from 14 collinear starts. The list's distances and energies, per Np or Tc atom, are from rougher runs with fewer k-points, on the structure relaxed from parallel spins. With the two compared states relaxed and with the full k-points, this state lies 22 meV per Np or Tc atom below parallel spins. The list leaves out further states, from +38 up."]}}